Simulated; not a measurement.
{"formula": "DyIrSi3", "space_group": "I4mm", "property": "electric field gradients and quadrupole couplings", "method": {"name": "r²SCAN", "program": "our DFT code", "known_error": "These runs use's own PAW data, which differ from the ground state's."}, "notes": ["The gradients are for atoms at rest. Vzz is the tensor's principal value of largest size. A coupling is the size of eQVzz/h, for the isotope's tabulated quadrupole moment Q (Stone, IAEA, INDC(NDS)-0833, 2021). A site's number counts its element's sites in the structure's order.", "Spin–orbit coupling is left out, which can move the gradients at and beside Ir. In our tests it moved some heavy elements' by next to nothing, and Bi's in Bi₂Se₃ by over half.", "In our tests on five metals of lanthanides with 4f in the core, each relaxed in both codes, our DFT code's and VASP's gradients at atoms other than the lanthanide and Pt differed by up to a quarter, and small ones and their asymmetries by more.", "Any hyperfine field from the 4f moments of Dy is left out.", "The remaining notes are on the crystal's structure and ground state.", "A real form can lie above another if it is made at high pressure or temperature. DFT can also misrank two forms, as r²SCAN puts rutile above anatase, and hcp Co above bcc.", "Dy is calculated as trivalent, with its 4f electrons held in the core, so their moment and levels are left out. Its PAW file is pslibrary's, regenerated with an added f projector that was set by agreement with VASP.", "The ground state's values with spin–orbit coupling are our DFT code's without it, plus the changes that VASP finds in r²SCAN, since our DFT code can't add it with our PAW files that hold 4f electrons in the core."], "caution": "Some of these results are doubtful; see the notes after them.", "values": {"sites": {"Dy": {"Vzz_1e21_V_per_m2": null}, "Ir": {"Vzz_1e21_V_per_m2": -9.64, "asymmetry": 0.0, "Vzz_axis": "along c (towards a neighbouring Si)", "isotope": "191Ir", "quadrupole_coupling_size_MHz": 190, "highest_NQR_line_MHz": 95.1}, "Si1": {"Vzz_1e21_V_per_m2": -4.52, "asymmetry": 0.0}, "Si2": {"Vzz_1e21_V_per_m2": 5.95, "asymmetry": 0.13}}}, "structure": {"cell": {"a": 4.166, "c": 9.775}, "sites": [["Dy", "2a", 0, 0, 0], ["Ir", "2a", 0, 0, 0.3449], ["Si", "2a", 0, 0, 0.5822], ["Si", "4b", 0, 0.5, 0.2323]], "relaxed_in": "r²SCAN", "starting_structure": "a calculated one from the Materials Project"}, "ground_state": {"method": "r²SCAN", "program": "our DFT code", "energy_above_hull_meV_per_atom": 25, "magnetic_order_without_4f_moments": "none"}, "notes_on_the_results": {"notes": ["In 10²¹ V/m², Vzz comes out as +4.57 (asymmetry 0.00) at Dy. That isn't given as a value, since the 4f electrons are frozen as a round shell, which leaves out their own gradient.", "By Löwdin's projections in our DFT code, Ir's d orbitals hold 8.14 electrons, and dxy + dx²−y² − (dxz + dyz)/2 − dz² is −0.03, with z along the axis of Vzz. These counts move charge from anions to cations, so they compare only between sites with like neighbours, and to about 0.03 electron. A positive imbalance makes Vzz more positive, but uneven p orbitals, which aren't counted, often outweigh it.", "The gradient at Ir is less sure than the known error says.", "At Si1 and Si2, a coarser mesh of k-points may change the gradient by up to a quarter, or by 0.04 × 10²¹ V/m² where it is small.", "The remaining notes are on the crystal's structure and ground state.", "The crystal lies 25 meV per atom above another structure of this formula, one from our own calculations in space group P-6m2."]}, "run_times": {"this_property": ["Our DFT code, r²SCAN single point with electric field gradients (5 atoms, 4,800 k-points): 25 s on 4 vCPUs (Intel Xeon).", "Our DFT code, r²SCAN single point with electric field gradients on a coarser k-mesh as a check (5 atoms, 2,025 k-points): 11 s on 4 vCPUs (Intel Xeon).", "Our DFT code, r²SCAN single point (5 atoms, 1,125 k-points): 17 s on 4 vCPUs (AMD EPYC).", "Together these used 3.5 vCPU-minutes."]}}